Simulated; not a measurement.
{"formula": "YPd2Zn2", "space_group": "I4/mmm", "property": "orbital make-up of the electronic states", "method": {"name": "r²SCAN, with Löwdin's projections of the states", "program": "our DFT code", "known_error": "In our tests on 61 crystals, our DFT code and VASP agreed within 0.05 eV on a centre and 1 point on a share nine times in ten, but another choice of orbitals often changes a share by 10 to 60% of itself, and typically moves a centre by 0.1 eV, or by 0.3 for an early metal's d and 0.7 for a metal's p."}, "notes": ["Our DFT code projects the states on free atoms' orbitals, made orthogonal by Löwdin's method, and our own script averages over energy, so counts and shares are approximate.", "A shell's centre is the mean energy of the middle 80% of its filled states, over all its element's atoms, and its marks are the means around their 10% and 90% points. Its count includes its share of the bonds, so a formally empty shell has one too.", "In our tests against measurement (in arXiv:1505.05245 and arXiv:2007.11150), r²SCAN put the d states of Zn and Cd 1.6 to 3.2 eV too high.", "Energies are from the Fermi level, and states are counted down to −12 eV, or −17 for Y 4d and Zn 3d. A shell may have gaps between its marks, so its centre is a mean and needn't be a level. Weight in a distant band can pull a mark far out, and the centre too.", "Densities of states are of both spins, and are converged to about 5%, except beside narrow peaks and in dips. Those at the Fermi level are averaged over about 0.1 eV, so beside a steep edge they take in its tail.", "The d shell of Y is wide enough to take in part of the neighbours' states, so its weight in the filled states and at the Fermi level can be too high."], "caution": "Some of these results are doubtful; see the notes after them.", "structure": {"cell": {"a": 3.855, "c": 12.14}, "sites": [["Y", "2a", 0, 0, 0], ["Pd", "4e", 0, 0, 0.3895], ["Zn", "4d", 0, 0.5, 0.25]], "relaxed_in": "r²SCAN", "starting_structure": "a calculated one from the Alexandria database"}, "values": {"filled_shells": {"Y 4d": {"electrons_per_atom": 2.0, "centre_eV": -2.52, "lower_mark_eV": -5.1, "upper_mark_eV": -0.3}, "Pd 4d": {"electrons_per_atom": 9.5, "centre_eV": -3.39, "lower_mark_eV": -4.7, "upper_mark_eV": -2.2}, "Zn 3d": {"electrons_per_atom": 10.0, "centre_eV": -7.43, "lower_mark_eV": -7.8, "upper_mark_eV": -6.9}}, "states_at_the_fermi_level_per_eV_per_atom": 0.44, "mean_states_per_eV_per_atom_in_ranges_from_the_fermi_level": {"−1.5 to 0 eV": 0.35, "−0.3 to 0 eV": 0.41, "0 to 0.3 eV": 0.47, "0 to 1.5 eV": 0.49}, "shares_at_the_fermi_level_percent": {"Y 4d": 32, "Pd 4d": 14, "Zn 3d": 1, "the rest": 53}, "states_at_the_fermi_level_per_eV_per_atom_of_its_element": {"Y 4d": 0.7, "Pd 4d": 0.15, "Zn 3d": 0.007}}, "ground_state": {"method": "r²SCAN", "program": "our DFT code", "energy_above_hull_meV_per_atom": 82, "magnetic_order": "none"}, "notes_on_the_results": {"notes": ["Within 1.5 eV of the Fermi level the density of states, per eV and atom and averaged over about 0.1 eV, is highest (0.54) at the upper end of that range. Within 1.5 eV of the Fermi level it is lowest (0.28) at −1.25 eV.", "The rest of the states lies in shells that aren't named, such as most elements' outer s, or in no orbital, as between the atoms. At the Fermi level it is so large that the named shells are a poor description. Most metals' empty p shells aren't projected on, so their neighbours' counts and shares take in part of that weight."]}, "run_times": {"this_property": ["Our DFT code, r²SCAN single point with density of states (5 atoms, 10×10×10 k-mesh, 18×18×18 k-mesh for the density of states): 16 s on 16 vCPUs (Intel Xeon)."]}}